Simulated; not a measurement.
{"fragment": "TiBr", "formula": "TiBr", "face": "γ-TiAl(110)", "about": "Part of a network of reactions for the thermal atomic layer deposition of TiAl on itself. The slab was cut from the crystal at rev-vdW-DF2's lattice (a = 2.808, c = 4.064 Å), and is 8.4 Å thick, with its lowest 57% of atoms held and Al outermost. Its indices are those of the usual four-atom cell, whose a is √2 times that one. In rev-vdW-DF2 it had the lowest surface energy, by only 1 to 3%, of 8 endings of 5 low-index faces that aren't polar, each in its smallest cell, at chemical potentials midway between those of the film's equilibria with its two neighbouring solids. In rev-vdW-DF2's tests of this slab with Cl, CO and an adatom, a finer k-mesh than the energies' moved an energy of adsorption by up to 0.02 eV (1.3%), a wider cell (where the site was the same) by 0.02 eV (1.4%), and more held layers by 0.09 eV (6.0%), where the percentages are of those energies' mean size. The film is taken to be this form of the crystal, though it may grow in another, or be amorphous. The clean slab has no moment in rev-vdW-DF2, but r²SCAN+rVV10 has a magnetic state that is 5 meV an atom lower, which isn't used.", "method": "Plane-wave PAW DFT. rev-vdW-DF2 made the structures and vibrations, from starts that learned potentials proposed, and r²SCAN+rVV10, optB88-vdW and RPBE are single points on those structures. optB88-vdW is close kin to rev-vdW-DF2, so their agreement shows little, and RPBE has no dispersion, so it binds large fragments too weakly. A star marks what is adsorbed. Each fragment is alone in its cell on a clean face, where a film that grows is crowded and rough. Energies are electronic, with no zero-point energy unless they say so. The slab is Al48Ti36, with its lowest 48 atoms held, in a cell of 1.37 nm² by 25 Å, with a dipole correction. Its k-mesh is 2×2 shifted for structures and 3×3 for energies, which are extrapolated from a Gaussian smearing of 0.2 eV. Each energy had a search for lower electronic states. rev-vdW-DF2's also tested for a magnet, and the other methods have spin only where it found one. Free molecules and solids were relaxed in rev-vdW-DF2 too, in cells and meshes of their own, and each method has one cutoff for them and the slab. Atoms count as bonded within 1.22 times the sum of their covalent radii plus 0.1 Å, and hollows of different stacking aren't told apart. Wavenumbers are with the slab held still, so by the reduced mass the stretch of a bond to one of its atoms is too low, by up to about half where that atom is much the lighter.", "search": "The learned potential PET-MAD relaxed 40 starts, which were made by docking it at random sites. It then tried 16 changes to the lowest. Another learned potential relaxed 48 more starts. DFT relaxed 2 of the proposed structures.", "known_errors": ["Against 9 binding energies of H, O and small molecules on Ru, Rh and Ir, derived from measurements, the mean absolute error was 0.33 eV (29% of the mean size) in rev-vdW-DF2, 0.49 (43%) in r²SCAN+rVV10, 0.33 (29%) in optB88-vdW and 0.29 (25%) in RPBE. In rev-vdW-DF2, all of them were too strong. RPBE's error is mostly that of NH₃ and two alkanes, which it binds too weakly or not at all. In rev-vdW-DF2, 7 differences between them of over 0.2 eV (0.61 on average) were 25% off, and 100% had the right sign. So rev-vdW-DF2 missed our pass mark (0.2 eV and 25%, with differences under 50% off and 85% right in sign). Trends between faces are barely tested. No measured case had a halogen, a precursor or a large ligand, or was on Mo or a compound.", "In all 26 whole reactions that were checked against tabulated enthalpies (of metal halides, carbonyls and RuO₄), all four methods put the way from the gaseous precursor to the film too far uphill, by a mean 1.6 to 1.9 eV a molecule (47% to 57% of the mean size). Their spread doesn't show this error, and how it's shared among the steps is unknown.", "A random 75 early fragments were searched again, about three times as hard and from another seed. In rev-vdW-DF2 that found a state over 0.1 eV lower (3% of a mean formation energy) in 6 of them, by at most 0.8 eV. The larger ones among them had had about 50 to 65 starts on PET-MAD, where later ones have 112."], "formation_energy_eV": {"reaction": "Ti(solid) + HBr(g) → TiBr* + 0.5 H2(g)", "rev-vdW-DF2": -1.72, "r²SCAN+rVV10": -1.83, "optB88-vdW": -1.81, "RPBE": -1.58, "range": "0.25 eV, 14% of their mean size (0.11 eV without RPBE)", "signs": "agree"}, "in_rev-vdW-DF2": {"bonded": "Ti to 4 Al and 1 Ti; Br to 1 Al", "bonds_to_the_slab_Å": {"Ti1–Ti(s)": [2.5], "Ti1–Al(s)": [2.76, 2.77, 2.78, 2.8], "Br2–Al(s)": [2.75]}, "own_bonds_Å": {"Ti1–Br2": 2.5}, "bader_charge_e": 0.07, "bader_charges_e": {"Ti1": 0.76, "Br2": -0.69}, "work_function_eV": {"clean": 4.29, "with_it": 4.36}, "d_band_centre_of_the_bonded_atoms_when_clean_eV": 1.13, "moment_of_the_cell_μB": 0.7, "largest_move_of_a_slab_atom_Å": 0.15, "wavenumbers_cm-1": "31 48 98 137 193 277", "poses_and_their_eV_above_it_on_the_structures_mesh": [["Ti to 4 Al and 1 Ti; Br to 1 Al", 0.0], ["Ti to 4 Al and 1 Ti", 0.01]], "structure_Å": "Ti1 0.00 0.00 1.13; Br2 -1.47 1.22 2.74; Ti(s) -0.13 0.08 -1.37; Al(s) 2.16 -1.33 0.03; Al(s) -2.14 -1.38 0.01; Al(s) 2.11 1.42 0.02; Al(s) -2.14 1.48 0.09"}, "notes_on_the_results": {"doubts": ["It has a moment, but r²SCAN+rVV10 would make the whole slab a magnet. So that method ran without spin, and its energy includes rev-vdW-DF2's change with spin, of -0.04 eV."]}, "run_times": ["a search for a fragment's poses with the learned potential PET-MAD (86 atoms): 140 s on 16 vCPUs (Intel Xeon).", "relaxations with a learned potential, and not DFT (86 atoms): 7 s on one shared H100.", "rev-vdW-DF2 relaxation of a slab, 3 runs (84 to 86 atoms): 24 to 204 s each on 16 vCPUs (AMD EPYC, Intel Xeon).", "rev-vdW-DF2 single point on a slab, with a search for lower electronic states, 5 runs (84 to 86 atoms): 22 to 997 s each on 16 vCPUs (AMD EPYC, Intel Xeon).", "r²SCAN+rVV10 single point on a slab, with a search for lower electronic states, 2 runs (84 to 86 atoms): 85 to 347 s each on 16 vCPUs (AMD EPYC, Intel Xeon).", "optB88-vdW single point on a slab, with a search for lower electronic states, 2 runs (84 to 86 atoms): 35 to 211 s each on 16 vCPUs (AMD EPYC).", "RPBE single point on a slab, with a search for lower electronic states, 2 runs (84 to 86 atoms): 26 to 354 s each on 16 vCPUs (AMD EPYC).", "rev-vdW-DF2 force constants of an adsorbate by finite differences in the DFT code (86 atoms): 350 s on 16 vCPUs (AMD EPYC)."]}